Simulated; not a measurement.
{"formula": "NaBH4", "space_group": "P4_2/nmc", "property": "band gap", "method": {"name": "HSE06, without phonons or spin–orbit coupling, but for the values that name the coupling", "program": "dft"}, "notes": ["HSE06's band edges were sought on its k-mesh, at points where the ground state's bands lie at or near their edges, and where its own levels pointed to a narrower gap. So a place that symmetry doesn't fix is usually taken from those bands, and is only rough.", "Coordinates of k are in the reciprocal axes of the conventional cell."], "caution": "The crystal's structure or ground state is in some doubt; see the notes after the results.", "values": {"band_gap_eV": 7.62, "gap_type": "indirect", "valence_top_at": "Γ", "conduction_bottom_at": "near k = (0, 0, 0.21)", "least_direct_gap_eV": 7.67, "least_direct_gap_at": "near k = (0, 0, 0.21)", "band_gap_with_spin_orbit_eV": 7.62}, "structure": {"origin_choice": 2, "cell": {"a": 4.294, "c": 5.803}, "sites": [["Na", "2a", 0.75, 0.25, 0.75], ["B", "2b", 0.75, 0.25, 0.25], ["H", "8g", 0.25, 0.5175, 0.6295]], "relaxed_in": "r²SCAN", "starting_structure": "a calculated one from the Materials Project"}, "ground_state": {"method": "r²SCAN", "program": "dft", "energy_above_hull_meV_per_atom": 0, "band_gap_eV": 6.84, "magnetic_order": "none"}, "notes_on_the_results": {"notes": ["At their nearest, the two edges' k-points lie 0.23 Å⁻¹ apart.", "Spin–orbit coupling doesn't change the gap in r²SCAN on this structure, and so is taken not to change HSE06's.", "The remaining notes are on the crystal's structure and ground state.", "The crystal's relaxation began in space group P-42_1c with 12 atoms in the primitive cell, and ended within 0.03 Å of the higher symmetry of space group P4_2/nmc."], "on_the_method": {"known_error": "In our tests on 19 crystals other than halides to which it gave over 6 eV, HSE06 missed the measured gap, mostly an edge of absorption, by 0.65 eV on average, and was usually too narrow."}}, "run_times": {"this_property": ["HSE06 single point with band energies (12 atoms, 54 k-points, bands at 7 k-points): 10 s on 16 vCPUs (AMD EPYC).", "r²SCAN+SOC single point with band energies (12 atoms, 96 k-points, with a search for the band edges over many further k-points): 6 s on 16 vCPUs (AMD EPYC).", "Together these used 4.3 vCPU-minutes.", "Of these, the runs added for a study of the band edges with spin–orbit coupling (methods run: r²SCAN+SOC) used 96 vCPU-seconds.", "A calculation may also rest on runs that weren't added for it."]}}